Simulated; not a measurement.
{"formula": "BaIrGa", "space_group": "P6_3/mmc", "property": "orbital make-up of the electronic states", "method": {"name": "r²SCAN, with Löwdin's projections of the states", "program": "our DFT code", "known_error": "In our tests on 61 crystals, our DFT code and VASP agreed within 0.05 eV on a centre and 1 point on a share nine times in ten, but another choice of orbitals often changes a share by 10 to 60% of itself, and typically moves a centre by 0.1 eV, or by 0.3 for an early metal's d and 0.7 for a metal's p."}, "notes": ["Our DFT code projects the states on free atoms' orbitals, made orthogonal by Löwdin's method, and our own script averages over energy, so counts and shares are approximate.", "A shell's centre is the mean energy of the middle 80% of its filled states, over all its element's atoms, and its marks are the means around their 10% and 90% points. Its count includes its share of the bonds, so a formally empty shell has one too.", "Energies are from the Fermi level, and states are counted down to −12 eV, or −17 for Ba 5p, Ga 4s and Ga 4p. A shell may have gaps between its marks, so its centre is a mean and needn't be a level. Weight in a distant band can pull a mark far out, and the centre too.", "Densities of states are of both spins, and are converged to about 5%, except beside narrow peaks and in dips. Those at the Fermi level are averaged over about 0.1 eV, so beside a steep edge they take in its tail.", "The rest of the states lies in shells that aren't named, such as most elements' outer s, or in no orbital, as between the atoms. Most metals' empty p shells aren't projected on, so their neighbours' counts and shares take in part of that weight.", "The empty d shell of Ba is projected on for the shares, and not for the counts.", "The d shell of Ba is wide enough to take in part of the neighbours' states, so its weight at the Fermi level can be too high.", "These states are calculated without spin–orbit coupling, which would split Ba 5p and Ir 5d."], "caution": "The crystal's structure or ground state is in some doubt; see the notes after the results.", "structure": {"cell": {"a": 4.279, "c": 9.798}, "sites": [["Ba", "2a", 0, 0, 0], ["Ir", "2c", "1/3", "2/3", 0.25], ["Ga", "2d", "1/3", "2/3", 0.75]], "relaxed_in": "r²SCAN", "starting_structure": "a calculated one from the Alexandria database"}, "values": {"filled_shells": {"Ba 5p": {"electrons_per_atom": 5.9, "centre_eV": -13.62, "lower_mark_eV": -13.9, "upper_mark_eV": -13.1}, "Ir 5d": {"electrons_per_atom": 8.4, "centre_eV": -2.21, "lower_mark_eV": -3.5, "upper_mark_eV": -1.4}, "Ga 4s": {"electrons_per_atom": 1.4, "centre_eV": -6.67, "lower_mark_eV": -7.7, "upper_mark_eV": -2.7}, "Ga 4p": {"electrons_per_atom": 2.3, "centre_eV": -2.83, "lower_mark_eV": -6.4, "upper_mark_eV": -0.7}}, "states_at_the_fermi_level_per_eV_per_atom": 0.37, "mean_states_per_eV_per_atom_in_ranges_from_the_fermi_level": {"−1.5 to 0 eV": 0.41, "−0.3 to 0 eV": 0.32, "0 to 0.3 eV": 0.7, "0 to 1.5 eV": 0.76}, "shares_at_the_fermi_level_percent": {"Ga 4p": 34, "Ir 5d": 27, "Ba 5d": 24, "Ga 4s": 4, "the rest": 11}, "states_at_the_fermi_level_per_eV_per_atom_of_its_element": {"Ba 5d": 0.27, "Ir 5d": 0.3, "Ga 4s": 0.04, "Ga 4p": 0.38}}, "ground_state": {"method": "r²SCAN", "program": "our DFT code", "energy_above_hull_meV_per_atom": 61, "magnetic_order": "none"}, "notes_on_the_results": {"notes": ["Within 1.5 eV of the Fermi level the density of states, per eV and atom and averaged over about 0.1 eV, is highest (0.99) at the upper end of that range. Within 1.5 eV of the Fermi level it is lowest (0.31) at −0.15 eV.", "The remaining notes are on the crystal's structure and ground state.", "Another structure of this formula, one from Alexandria in space group P4/nmm, lies 52 meV per atom below the crystal."]}, "run_times": {"this_property": ["Our DFT code, r²SCAN single point with density of states, 2 runs (6 atoms, 400 k-points, 2,268-point k-mesh for the density of states): 48 to 52 s each on 4 vCPUs (Intel Xeon).", "Of these, the runs added for the analysis of the shells (methods run: r²SCAN) used 3.5 vCPU-minutes.", "Of these, the runs added for the analysis of the Fermi level (methods run: r²SCAN) used 3.2 vCPU-minutes.", "A calculation may also rest on runs that weren't added for it."]}}